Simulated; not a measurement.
{"formula": "LaVO3", "space_group": "P2_1/c", "property": "Raman spectrum", "method": {"name": "harmonic modes at Γ, from force constants by displacements in r²SCAN+U", "program": "The DFT code, with our own scripts for the modes and their symmetries", "known_error": "In our tests on 11 magnets with a gap, ten of them with a U, half of 62 measured Raman lines were met within 1.2%, and nine in ten within 3.8%."}, "notes": ["Only a few kinds of bond are examined in naming a mode's motion, so it may also stretch others.", "Scattering by magnons is left out.", "The remaining notes are on the crystal's structure and ground state.", "In our tests on oxides, the gap in r²SCAN with a U missed measured ones by 0.5 eV on average, and was about as often too wide as too narrow.", "r²SCAN+U can choose the wrong magnetic order, or give one to a crystal that really has none.", "With a U, an order of the d orbitals can distort a crystal far more than it really does."], "caution": "The crystal's structure or ground state is in some doubt; see the notes after the results.", "structure": {"cell": {"a": 5.558, "b": 5.501, "c": 9.679, "beta": 124.84}, "sites": [["La", "4e", 0.2464, 0.0289, 0.7505], ["V", "2a", 0, 0, 0], ["V", "2d", 0.5, 0, 0.5], ["O", "4e", 0.1757, 0.2186, 0.4593], ["O", "4e", 0.2363, 0.7179, 0.4581], ["O", "4e", 0.3293, 0.0133, 0.2534]], "relaxed_in": "r²SCAN+U (U = 1 eV on V)", "starting_structure": "a measured one from the Crystallography Open Database"}, "values": {"lines_allowed_by_symmetry": 24, "strongest_line_cm-1": null, "strongest_line_percent_of_area": null, "strongest_line_efficiency_1e-9_per_cm_per_sr": null, "total_efficiency_1e-9_per_cm_per_sr": null, "lines": [{"frequency_cm-1": 76, "symmetry": "Ag", "kinetic_energy_and_motion": "La 86%"}, {"frequency_cm-1": 102, "symmetry": "Bg", "kinetic_energy_and_motion": "La 95%"}, {"frequency_cm-1": 126, "symmetry": "Ag", "kinetic_energy_and_motion": "La 59%, O 41%"}, {"frequency_cm-1": 132, "symmetry": "Ag", "kinetic_energy_and_motion": "La 98%"}, {"frequency_cm-1": 133, "symmetry": "Bg", "kinetic_energy_and_motion": "O 94%"}, {"frequency_cm-1": 136, "symmetry": "Bg", "kinetic_energy_and_motion": "La 99%"}, {"frequency_cm-1": 153, "symmetry": "Bg", "kinetic_energy_and_motion": "O 82%, La 18%"}, {"frequency_cm-1": 161, "symmetry": "Bg", "kinetic_energy_and_motion": "La 70%, O 30%"}, {"frequency_cm-1": 174, "symmetry": "Ag", "kinetic_energy_and_motion": "La 53%, O 47%"}, {"frequency_cm-1": 234, "symmetry": "Ag", "kinetic_energy_and_motion": "O 99%"}, {"frequency_cm-1": 251, "symmetry": "Ag", "kinetic_energy_and_motion": "O 100%"}, {"frequency_cm-1": 298, "symmetry": "Ag", "kinetic_energy_and_motion": "O 98%"}, {"frequency_cm-1": 322, "symmetry": "Bg", "kinetic_energy_and_motion": "O 98%"}, {"frequency_cm-1": 334, "symmetry": "Bg", "kinetic_energy_and_motion": "O 92%"}, {"frequency_cm-1": 362, "symmetry": "Bg", "kinetic_energy_and_motion": "O 98%"}, {"frequency_cm-1": 400, "symmetry": "Ag", "kinetic_energy_and_motion": "O 100%"}, {"frequency_cm-1": 417, "symmetry": "Ag", "kinetic_energy_and_motion": "O 100%"}, {"frequency_cm-1": 466, "symmetry": "Ag", "kinetic_energy_and_motion": "O 100%; stretches V–O"}, {"frequency_cm-1": 474, "symmetry": "Ag", "kinetic_energy_and_motion": "O 100%; stretches V–O"}, {"frequency_cm-1": 478, "symmetry": "Bg", "kinetic_energy_and_motion": "O 100%; stretches V–O"}, {"frequency_cm-1": 488, "symmetry": "Bg", "kinetic_energy_and_motion": "O 100%"}, {"frequency_cm-1": 626, "symmetry": "Bg", "kinetic_energy_and_motion": "O 98%; stretches V–O"}, {"frequency_cm-1": 661, "symmetry": "Bg", "kinetic_energy_and_motion": "O 100%; stretches V–O"}, {"frequency_cm-1": 676, "symmetry": "Ag", "kinetic_energy_and_motion": "O 100%; stretches V–O"}], "optical_modes_by_where_symmetry_allows_them": {"Raman": "12Ag + 12Bg", "infrared": "17Au + 16Bu"}}, "ground_state": {"method": "r²SCAN+U", "program": "dft", "energy_above_hull_meV_per_atom": 0, "magnetic_order": "antiferromagnetic"}, "notes_on_the_results": {"notes": ["The lines' areas aren't calculated. The DFT code gives a magnet's only in a GGA, and in PBEsol without a U this one has no gap, or almost none.", "A separate calculation of its harmonic spectrum, by frozen waves, found no imaginary mode at its own wavevectors.", "The remaining notes are on the crystal's structure and ground state.", "The crystal's structure is within 0.1 Å of space group Pnma.", "The crystal's relaxation began in space group Pnma with 20 atoms in the primitive cell, and didn't keep that symmetry.", "The lowest calculated mixture of competing phases rests on the fitted energy of V, with which that metal's compounds are usually off by 0.1 eV for each of its atoms, and seldom by over 0.3. Alloys and other metal-rich compounds of V are left out in r²SCAN+U, and one of them might lower the mixture."]}, "run_times": {"this_property": ["r²SCAN+U finite-difference Γ-point phonons with their ground state (20 atoms, 96 k-points, spin-polarised): 50 min on 16 vCPUs (AMD EPYC).", "PBEsol single point (20 atoms, 36 k-points, spin-polarised): 16 s on 4 vCPUs (AMD EPYC).", "Together these used 13 vCPU-hours."]}}